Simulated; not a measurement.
{"formula": "C5H9NO", "space_group": "P2_1/c", "property": "refractive index and optical absorption", "method": {"name": "r²SCAN+rVV10 by independent particles, moved to HSE06's gap, without excitons, local fields, phonons or spin–orbit coupling", "program": "dft", "known_error": "In our tests on three crystals of molecules or rare-gas atoms the refractive index was 6 to 9% too high, partly because their relaxed cells are denser than the measured ones."}, "notes": ["Local fields, which are strong in a molecule or a molecular ion, would lower the index most along its bonds, and can halve the birefringence, though they hardly changed a carbonate's.", "The onsets rest on HSE06's gap, which is too narrow in such crystals, and leave out excitons, which lower a real edge and so take back much of that error, or reverse it. In our two tests, that gap lay 0.3 and 0.4 eV above the measured edge of absorption.", "Coordinates of k are in the reciprocal axes of the conventional cell.", "The remaining notes are on the crystal's structure and ground state.", "In a crystal of molecules, the gap in r²SCAN+rVV10 was typically 35 to 45% narrower than by G₀W₀ in our tests."], "values": {"refractive_index_at_long_wavelengths": 1.63, "electronic_permittivity": 2.65, "refractive_index_at_589_nm": 1.64, "refractive_index_at_589_nm_by_polarisation": {"at 10° from c": 1.55, "along b": 1.64, "at 11° from a": 1.73}, "birefringence_at_long_wavelengths": 0.169, "birefringence_at_589_nm": 0.183, "abbe_number": 55, "onset_of_direct_absorption_at_1_per_μm_eV": 6.17, "onset_above_band_gap_eV": 0.14, "onset_of_direct_absorption_at_10_per_μm_eV": 6.34, "direct_absorption_at_589_nm_per_μm": 0, "efficiency_of_an_ideal_solar_cell_0.5_μm_thick_by_direct_absorption_percent": 0.0}, "structure": {"cell": {"a": 6.152, "b": 11.914, "c": 7.102, "beta": 111.25}, "sites": [["C", "4e", 0.0054, 0.2132, 0.1316], ["C", "4e", 0.0452, 0.6624, 0.8729], ["C", "4e", 0.1788, 0.1047, 0.631], ["C", "4e", 0.3424, 0.0904, 0.1769], ["C", "4e", 0.3663, 0.1971, 0.6929], ["H", "4e", 0.0924, 0.6414, 0.7427], ["H", "4e", 0.1544, 0.0741, 0.4801], ["H", "4e", 0.1952, 0.6432, 1.0091], ["H", "4e", 0.2247, 0.0334, 0.7339], ["H", "4e", 0.2139, 0.0284, 0.0922], ["H", "4e", 0.4186, 0.0633, 0.3352], ["H", "4e", 0.4841, 0.1905, 0.8509], ["H", "4e", 0.4829, 0.0953, 0.1178], ["H", "4e", 0.4758, 0.1969, 0.6013], ["O", "4e", 0.1356, 0.6365, 0.3875], ["N", "4e", 0.2327, 0.1991, 0.159]], "relaxed_in": "r²SCAN+rVV10", "starting_structure": "a measured one from the Crystallography Open Database"}, "ground_state": {"method": "r²SCAN+rVV10", "program": "dft", "energy_above_hull_meV_per_atom": 107, "magnetic_order": "none"}, "notes_on_the_results": {"notes": ["Every transition is moved up by 1.15 eV, which makes the least direct gap 6.17 eV, as in HSE06. The band gap in HSE06 is 6.03 eV, and without phonons nothing is absorbed between the two.", "The transition across r²SCAN+rVV10's least direct gap, at the zone-boundary point k = (0.5, 0, 0), is allowed: its Kane energy 2|p|²/m is 1.25 eV, as a mean over polarisations.", "Some polarisation reaches 1 per μm at 6.17 eV, and at 6.57 eV all of them do, a spread of 0.40 eV. The first polarisation lies perpendicular to the bc plane and the last along b, 90° apart.", "Up to 13 eV, the mean ε₂, smoothed by 0.1 eV, has peaks of 2.5 at 7.0 eV, 0.97 at 9.0 eV and 2.0 at 10.2 eV.", "The remaining notes are on the crystal's structure and ground state.", "Its volume ends 8% smaller than in the measured structure from which it began. The calculation leaves out thermal and zero-point expansion."]}, "run_times": {"this_property": ["HSE06 single point with band energies (64 atoms, 12 k-points, bands at 7 k-points): 33 s on 16 vCPUs (Intel Xeon).", "r²SCAN+rVV10 single point with independent-particle optics (64 atoms, 40 k-points, 213 bands, k·p interpolation between the k-points): 20 s on 16 vCPUs (AMD EPYC).", "r²SCAN+rVV10 single point with independent-particle optics (64 atoms, 40 k-points, 1 k-point for the optics, 95 empty bands): 33 s on 16 vCPUs (Intel Xeon).", "Together these used 23 vCPU-minutes."]}}